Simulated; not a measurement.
{"formula": "Cu8In3Sn", "space_group": "P3m1", "property": "relaxed structure and formation energy", "method": {"name": "r²SCAN", "program": "dft", "known_error": "On alloys and other crystals with few anions or none in our tests, it missed measured formation enthalpies by 0.05 eV per atom and volumes by 1.5% on average. Its competing phases and elements may have used any of our builds. Put on one zero, their energies agreed within 0.13 meV per atom in nine of ten, but about one magnetic run in fifty ended in another state."}, "notes": ["A learned potential took the relaxation's first steps, and DFT finished it. No distortion of lower symmetry was looked for, except any that an order of spins or orbitals brings, so the crystal may be unstable against one.", "The values with spin–orbit coupling rest on a further run, with no atom moved. All the others leave it out.", "The hull is built from a list of measured and predicted phases of these elements, in the same method. Most of those were relaxed by a learned potential and then loosely by DFT, which in a few left the potential's cell as it was.", "In our tests the cohesive energies of 22 transition metals missed by 0.4 eV per atom on average, and a compound carries its elements' errors in proportion.", "The states at the Fermi level are averaged over about 0.1 eV.", "A label such as Cu1 counts that element's sites, in the structure's order.", "The formation energy is relative to fcc Cu, tetragonal In and grey Sn.", "r²SCAN puts grey tin, the reference for Sn, about 0.1 eV per atom too far below white tin, the metal (against the real difference in Mehl et al., arXiv:2010.07168). So a metal's formation energy can be about 0.1 eV too high for each Sn atom, as our fit to measured intermetallics also finds, with a wide scatter. That changes its energy above the hull only where elemental Sn is a competing phase."], "caution": "Some of these results are doubtful; see the notes after them.", "structure": {"cell": {"a": 5.014, "c": 8.186}, "sites": [["Cu", "1a", 0, 0, 0], ["Cu", "1a", 0, 0, 0.4991], ["Cu", "3d", 0.1679, 0.8321, 0.2486], ["Cu", "3d", 0.8326, 0.1674, 0.7495], ["In", "1b", "1/3", "2/3", 0.5645], ["In", "1b", "1/3", "2/3", 0.942], ["In", "1c", "2/3", "1/3", 0.0524], ["Sn", "1c", "2/3", "1/3", 0.4393]], "relaxed_in": "r²SCAN", "before_relaxation": {"source": "a calculated one from the Alexandria database", "space_group": "P3m1", "cell": {"a": 5.041, "c": 8.512}, "sites": [["Cu", "1a", 0, 0, 0], ["Cu", "1a", 0, 0, 0.5003], ["Cu", "3d", 0.1671, 0.8329, 0.2478], ["Cu", "3d", 0.8331, 0.1669, 0.7514], ["In", "1b", "1/3", "2/3", 0.5722], ["In", "1b", "1/3", "2/3", 0.9431], ["In", "1c", "2/3", "1/3", 0.0535], ["Sn", "1c", "2/3", "1/3", 0.4338]]}}, "values": {"formation_energy_eV_per_atom": 0.02, "energy_above_hull_meV_per_atom": 51, "cohesive_energy_eV_per_atom": 3.45, "band_gap_eV": 0.0, "states_at_fermi_level_per_eV_per_atom": 0.21, "unenhanced_sommerfeld_coefficient_mJ_per_K2_per_mol_of_atoms": 0.5, "density_g_per_cm3": 9.05, "volume_Å3_per_atom": 14.85, "magnetic_order": "none", "formation_energy_with_spin_orbit_eV_per_atom": 0.02, "band_gap_with_spin_orbit_eV": 0.0, "states_at_fermi_level_with_spin_orbit_per_eV_per_atom": 0.21, "dimensions_of_bonding": 3, "is_polar": true, "nearest_neighbours_Å": {"Cu–Cu": 2.49, "Cu–In": 2.87, "Cu–Sn": 2.92}, "neighbours": {"Cu1": "6 Cu (3 at 2.50 and 3 at 2.51 Å) and 6 In at 2.93 Å [icosahedron]", "Cu2": "6 Cu (3 at 2.51 and 3 at 2.52 Å), 3 Sn at 2.94 Å and 3 In at 2.94 Å [icosahedron]", "Cu3": "6 Cu at 2.49 to 2.53 Å, 4 In (1 at 2.89, 1 at 2.96 and 2 at 2.98 Å) and 2 Sn at 2.95 Å [icosahedron]", "Cu4": "6 Cu (2 at 2.50, 2 at 2.51 and 2 at 2.52 Å), 5 In (1 at 2.87, 2 at 2.93 and 2 at 2.96 Å) and 1 Sn at 2.92 Å [icosahedron]", "In1": "12 Cu (6 at 2.93, 3 at 2.94 and 3 at 2.96 Å), 3 Sn at 3.07 Å and 1 In at 3.09 Å", "In2": "12 Cu (3 at 2.89, 3 at 2.93 and 6 at 2.96 Å) and 4 In (3 at 3.03 and 1 at 3.09 Å)", "In3": "12 Cu (3 at 2.87, 3 at 2.93 and 6 at 2.98 Å), 3 In at 3.03 Å and 1 Sn at 3.17 Å", "Sn": "12 Cu (3 at 2.92, 3 at 2.94 and 6 at 2.95 Å) and 4 In (3 at 3.07 and 1 at 3.17 Å)"}, "lowest_mixture_of_other_formulas": [{"formula": "Cu7In3", "space_group": "P-1", "share_of_atoms": 0.833, "formation_energy_eV_per_atom": -0.038, "structure_is_from": "the Materials Project"}, {"formula": "Cu", "share_of_atoms": 0.083}, {"formula": "Sn", "share_of_atoms": 0.083}], "energy_above_that_mixture_meV_per_atom": 51}, "notes_on_the_results": {"notes": ["Another structure of this formula, one from Alexandria in space group R3m, lies 25 meV per atom below the crystal. That structure has a formation energy of −0.005 eV per atom and 14.8 Å³ per atom, and is listed with 12 atoms in its primitive cell. On its own mesh of k-points, that structure's gap is zero in r²SCAN.", "No lower state came from starting with parallel spins."]}, "run_times": {"relaxation_and_ground_state": ["The learned potential PET-MAD, first guess at the structure, which DFT may not use (12 atoms): 32 s on 4 vCPUs (AMD EPYC).", "r²SCAN single point, 5 runs (12 atoms): from 17 s (240 k-points, light settings) to 51 s (240 k-points, spin-polarised, light settings) on 4 vCPUs (Intel Xeon), summing to 3.0 min.", "r²SCAN relaxation, 2 runs (12 atoms): 16 s (600 k-points, 5 steps) and 18 s (288 k-points, 4 steps) on 16 vCPUs (Intel Xeon).", "r²SCAN single point with band energies (12 atoms, 288 k-points, bands at 173 k-points): 19 s on 16 vCPUs (Intel Xeon).", "r²SCAN single point with density of states (12 atoms, 144 k-points, 1,152-point k-mesh for the density of states): 28 s on 16 vCPUs (Intel Xeon).", "r²SCAN+SOC single point with density of states (12 atoms, 144 k-points, 1,152-point k-mesh for the density of states): 69 s on 16 vCPUs (Intel Xeon).", "Together these used 54 vCPU-minutes."]}}